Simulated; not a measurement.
{"formula": "SrBiFeTiO6", "space_group": "R3", "property": "magnetic ground state among collinear orders", "method": {"name": "r²SCAN+U (U = 2.5 eV on Fe and 1.4 eV on Ti)", "program": "dft", "known_error": "On oxides and halides with a U in our tests, it told rightly whether a magnet has a net moment or is an antiferromagnet in 158 of 184, missed measured ordered moments by 0.3 μB on average, and gave an order to 10 of 11 that really have none. Its competing phases and elements may have used one too. Put on one zero, their energies agreed within 0.13 meV per atom in nine of ten, but about one magnetic run in fifty ended in another state."}, "notes": ["The moments are spins alone, and a site's is that within a sphere whose radius is about 0.4 of its atom's shortest bond.", "A label such as O1 counts that element's sites, in the structure's order.", "The values with spin–orbit coupling rest on a further run, with no atom moved and the spins started along c. All the others leave it out.", "In our tests on oxides, the gap in r²SCAN with a U missed measured ones by 0.5 eV on average, and was about as often too wide as too narrow."], "caution": "Some of these results are doubtful; see the notes after them.", "structure": {"cell": {"a": 5.59, "c": 13.739}, "sites": [["Sr", "3a", 0, 0, 0], ["Bi", "3a", 0, 0, 0.475], ["Fe", "3a", 0, 0, 0.7575], ["Ti", "3a", 0, 0, 0.2496], ["O", "9b", 0.0209, 0.558, 0.0221], ["O", "9b", 0.1142, 0.3377, 0.8492]], "relaxed_in": "r²SCAN+U (U = 2.5 eV on Fe and 1.4 eV on Ti)", "starting_structure": "a calculated one from the Materials Project"}, "values": {"magnetic_order": "antiferromagnetic", "kind_of_order_is_decided_in_this_method": true, "net_moment_μB_per_formula_unit": 0.0, "site_moments_μB": {"Fe": [3.97, -3.97], "O1": [0.11, -0.11], "O2": [0.06, -0.06]}, "with_spin_orbit": {"sizes_of_spin_moments_μB": {"Fe": 3.97}}, "without_it_on_the_same_k_points": {"sizes_of_spin_moments_μB": {"Fe": 3.97}}, "list_of_orders": [{"order": "the ground state's order (spins opposed in half of the Fe–Fe pairs at 5.60 Å)", "energy_meV_per_magnetic_atom": -13.2}, {"order": "spins opposed in 2/3 of the Fe–Fe pairs at 5.60 Å", "energy_meV_per_magnetic_atom": -6.1}, {"order": "parallel spins", "energy_meV_per_magnetic_atom": 0}, {"order": "no moments", "energy_meV_per_magnetic_atom": 2766}]}, "ground_state": {"method": "r²SCAN+U", "program": "dft", "energy_above_hull_meV_per_atom": 21}, "notes_on_the_results": {"notes": ["By their coarse meshes of k-points, the list's energies can be several meV off.", "Spins are opposed in half of the Fe–Fe pairs at 5.60 Å and in all at 7.91 Å. The spins form alternating (101) layers, 4.6 Å apart.", "This is the lowest state found from five collinear starts. The list's distances and energies, per Fe, are from rougher runs with fewer k-points, on the structure relaxed from parallel spins. With the full k-points, and relaxed only where that promised a gain, this state lies 13.2 meV per Fe below parallel spins. Relaxing this order promised next to no gain, so its structure is the one to which the parallel start relaxed. In the list, the state at +2766 is a metal."]}}